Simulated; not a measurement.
{"formula": "Sr3Mg3In8", "space_group": "Immm", "property": "relaxed structure and formation energy", "method": {"name": "r²SCAN", "program": "dft", "known_error": "On alloys and other crystals with few anions or none in our tests, it missed measured formation enthalpies by 0.05 eV per atom and volumes by 1.5% on average. Its competing phases and elements may have used any of our builds. Put on one zero, their energies agreed within 0.13 meV per atom in nine of ten, but about one magnetic run in fifty ended in another state."}, "notes": ["A learned potential took the relaxation's first steps, and DFT finished it. No distortion of lower symmetry was looked for, except any that an order of spins or orbitals brings, so the crystal may be unstable against one.", "The hull is built from a list of measured and predicted phases of these elements, in the same method. Most of those were relaxed by a learned potential and then loosely by DFT, which in a few left the potential's cell as it was.", "The states at the Fermi level are averaged over about 0.1 eV.", "A label such as Sr1 counts that element's sites, in the structure's order.", "The formation energy is relative to fcc Sr (ferromagnetic in r²SCAN, unlike the real metal; the moments lower that metal by about 8 meV per Sr atom), hcp Mg and tetragonal In.", "Our list of phases has no other structure of this formula, so none was compared."], "structure": {"cell": {"a": 4.864, "b": 10.903, "c": 14.477}, "sites": [["Sr", "2a", 0, 0, 0], ["Sr", "4i", 0, 0, 0.2967], ["Mg", "2d", 0.5, 0, 0.5], ["Mg", "4h", 0, 0.1882, 0.5], ["In", "8l", 0, 0.2864, 0.1401], ["In", "8l", 0, 0.3657, 0.3429]], "relaxed_in": "r²SCAN", "before_relaxation": {"source": "a calculated one from the Alexandria database", "space_group": "Immm", "cell": {"a": 4.962, "b": 10.895, "c": 14.433}, "sites": [["Sr", "2a", 0, 0, 0], ["Sr", "4i", 0, 0, 0.2934], ["Mg", "2d", 0.5, 0, 0.5], ["Mg", "4h", 0, 0.1785, 0.5], ["In", "8l", 0, 0.2878, 0.1402], ["In", "8l", 0, 0.3646, 0.346]]}}, "values": {"formation_energy_eV_per_atom": -0.441, "energy_above_hull_meV_per_atom": 13, "cohesive_energy_eV_per_atom": 2.56, "band_gap_eV": 0.0, "states_at_fermi_level_per_eV_per_atom": 0.32, "unenhanced_sommerfeld_coefficient_mJ_per_K2_per_mol_of_atoms": 0.75, "density_g_per_cm3": 5.43, "volume_Å3_per_atom": 27.42, "magnetic_order": "none", "dimensions_of_bonding": 3, "is_polar": false, "nearest_neighbours_Å": {"In–In": 2.93, "Mg–In": 2.99, "Sr–In": 3.49}, "neighbours": {"Sr1": "12 In (8 at 3.64 and 4 at 3.72 Å), 4 Mg at 4.18 Å and 2 Sr at 4.30 Å", "Sr2": "12 In (8 at 3.49, 2 at 3.86 and 2 at 4.04 Å), 4 Mg (2 at 3.59 and 2 at 3.82 Å) and 1 Sr at 4.30 Å", "Mg1": "4 In at 3.09 Å, 4 Mg at 3.18 Å and 4 Sr at 3.82 Å [cuboctahedron]", "Mg2": "6 In (2 at 2.99 and 4 at 3.18 Å), 2 Mg at 3.18 Å and 2 Sr at 3.59 Å", "In1": "3 In (2 at 2.95 and 1 at 3.06 Å), 3 Mg (1 at 3.09 and 2 at 3.18 Å) and 4 Sr (2 at 3.49, 1 at 3.72 and 1 at 3.86 Å)", "In2": "4 In (1 at 2.93, 2 at 2.95 and 1 at 3.06 Å), 1 Mg at 2.99 Å and 4 Sr (2 at 3.49 and 2 at 3.64 Å)"}, "lowest_mixture_of_other_formulas": [{"formula": "SrMgIn3", "space_group": "I-4m2", "share_of_atoms": 0.536, "formation_energy_eV_per_atom": -0.444, "structure_is_from": "the Materials Project"}, {"formula": "SrIn2", "space_group": "P6_3/mmc", "share_of_atoms": 0.321, "formation_energy_eV_per_atom": -0.621, "structure_is_from": "the Materials Project"}, {"formula": "Mg3In", "space_group": "Pm-3m", "share_of_atoms": 0.143, "formation_energy_eV_per_atom": -0.111, "structure_is_from": "the Materials Project"}], "energy_above_that_mixture_meV_per_atom": 13}, "notes_on_the_results": {"notes": ["The relaxed crystal is itself among the listed phases, one from Alexandria.", "No moments survive from a start with parallel spins."]}, "run_times": {"relaxation_and_ground_state": ["The learned potential PET-MAD, first guess at the structure, which DFT may not use (14 atoms): 22 s on 4 vCPUs (Intel Xeon).", "r²SCAN single point, 2 runs (14 atoms): 16 s (96 k-points, light settings) and 20 s (45 k-points, spin-polarised) on 4 vCPUs (AMD EPYC).", "r²SCAN single point, 2 runs (14 atoms): 10 s (96 k-points, spin-polarised, light settings) and 16 s (288 k-points) on 16 vCPUs.", "r²SCAN relaxation, 2 runs (14 atoms): 12 s (96 k-points, 4 steps) and 20 s (288 k-points, 5 steps) on 16 vCPUs (AMD EPYC).", "r²SCAN single point with band energies (14 atoms, 135 k-points, bands at 118 k-points): 16 s on 16 vCPUs (AMD EPYC).", "Together these used 24 vCPU-minutes."]}}